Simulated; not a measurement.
{"formula": "Ca3Sc2Ge3O12", "space_group": "Ia-3d", "property": "dielectric response", "method": {"name": "r²SCAN perturbation theory, at 0 K", "program": "dft", "known_error": "In our tests against measurements, in r²SCAN, electronic permittivities under 5, in transition metals' compounds, were typically 10% off (4 crystals), and static ones under 20 were 4% off (85, mostly measured at room temperature)."}, "notes": ["The indices and the reflectance, at normal incidence, hold well below the gap and above the vibrations, and the polarisability is by Clausius and Mossotti's relation.", "Tensors have x along a and y in the plane of a and b, and a Born tensor is that of the atom at its site's listed position, with a row for each direction of the field.", "The listed frequencies are harmonic, at Γ and transverse, with each degenerate set given once. Stability away from Γ wasn't calculated.", "The remaining notes are on the crystal's structure and ground state.", "The gap in r²SCAN is typically 20 to 30% too narrow, by our tests."], "values": {"static_permittivity": 11.4, "electronic_permittivity": 3.54, "ionic_permittivity": 7.9, "refractive_index": 1.88, "principal_refractive_indices": [1.881, 1.881, 1.881], "birefringence": 0.0, "reflectance_below_the_gap": 0.094, "electronic_polarisability_Å3_per_formula_unit": 26.8, "static_permittivity_tensor": [[11.4, 0, 0], [0, 11.4, 0], [0, 0, 11.4]], "electronic_permittivity_tensor": [[3.54, 0, 0], [0, 3.54, 0], [0, 0, 3.54]], "born_charges_e": [{"site": "Ca", "mean": 2.42, "tensor": [[2.58, 0, 0], [0, 2.34, 0.2], [0, 0.2, 2.34]]}, {"site": "Sc", "mean": 3.97, "tensor": [[3.97, -0.4, -0.1], [-0.1, 3.97, -0.4], [-0.4, -0.1, 3.97]]}, {"site": "Ge", "mean": 3.37, "tensor": [[3.61, 0, 0], [0, 3.26, -0.31], [0, 0.31, 3.26]]}, {"site": "O", "mean": -2.11, "tensor": [[-1.95, 0.03, -0.5], [0.14, -1.68, 0.04], [-0.55, 0.08, -2.7]]}], "infrared_active_frequencies_cm-1": [105, 122, 151, 172, 218, 256, 272, 280, 298, 326, 365, 390, 422, 481, 660, 683, 727], "permittivity_that_each_adds": [0.39, 0.11, 0.06, 0.6, 0.0, 0.15, 0.82, 1.87, 0.0, 1.31, 1.08, 0.17, 0.37, 0.01, 0.43, 0.42, 0.1], "other_optical_frequencies_cm-1": [120, 139, 141, 145, 148, 149, 149, 153, 153, 161, 169, 175, 180, 191, 194, 218, 222, 222, 226, 228, 236, 249, 250, 253, 262, 268, 270, 274, 286, 290, 291, 300, 301, 313, 316, 318, 330, 333, 337, 340, 342, 348, 374, 376, 376, 377, 378, 387, 397, 402, 414, 426, 434, 435, 467, 473, 473, 478, 479, 493, 493, 502, 547, 669, 678, 685, 706, 707, 708, 728, 758, 768, 772, 774, 784, 788, 789, 801, 812, 826], "highest_polar_longitudinal_frequency_cm-1": 806}, "structure": {"cell": {"a": 12.511}, "sites": [["Ca", "24c", 0.125, 0, 0.25], ["Sc", "16a", 0, 0, 0], ["Ge", "24d", 0.375, 0, 0.25], ["O", "96h", 0.0349, 0.0528, 0.6552]], "relaxed_in": "r²SCAN", "starting_structure": "a measured one from the Crystallography Open Database"}, "ground_state": {"method": "r²SCAN", "program": "dft", "energy_above_hull_meV_per_atom": 0, "magnetic_order": "none"}, "notes_on_the_results": {"notes": ["Of the 7.90 that the ions add to the mean permittivity, 1.87 comes from the vibration at 280 cm⁻¹ (kinetic energy 59% O and 31% Sc), 1.31 from that at 326 cm⁻¹ (37% Sc, 30% Ca and 27% O) and 1.08 from that at 365 cm⁻¹ (89% O). The lowest vibration that adds 0.1 or more is at 105 cm⁻¹ (43% Ge, 23% O, 22% Sc and 12% Ca), and adds 0.39. The polar vibrations' mean frequency, weighted by what each adds and taken over inverse squares, is 247 cm⁻¹.", "The lowest optical vibration's kinetic energy is 43% Ge, 23% O, 22% Sc and 12% Ca, and the highest one's 85% O and 15% Ge.", "The structure's symmetry forbids piezoelectricity."]}, "run_times": {"this_property": ["r²SCAN DFPT Γ-point phonons, permittivity and Born charges with their ground state (80 atoms, 3×3×3 k-mesh, further k-points of its own for the field's response): 5.8 min on 16 vCPUs (AMD EPYC)."]}}